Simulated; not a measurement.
{"formula": "Ca3Ce2HfN6", "space_group": "C2/m", "property": "spin–orbit splittings at the band edges", "method": {"name": "r²SCAN with spin–orbit coupling", "program": "dft", "known_error": "In our tests on 11 semiconductors with no atom heavier than tellurium, r²SCAN's split-off energies were typically 5% under the measured ones (in Carrier and Wei, arXiv:cond-mat/0403409), while its gaps are usually too narrow, and its spin splittings have had only one test against measurement (Sakano et al., arXiv:1205.3005)."}, "notes": ["The bands, and so the gap, were made self-consistent with spin–orbit coupling, with no atom moved.", "The crystal has an inversion, which with time reversal keeps every level twofold, so no band's spins are split.", "Coordinates of k are in the reciprocal axes of the conventional cell.", "The remaining notes are on the crystal's structure and ground state.", "The gap in r²SCAN is typically 20 to 30% too narrow, by our tests."], "values": {"r²SCAN_gap_without_the_coupling_eV": 1.58, "r²SCAN_gap_with_the_coupling_eV": 1.53, "valence_top_at": "zone-boundary point k = (0, 1, 0)", "conduction_bottom_at": "near k = (0.72, 0.03, −0.4)", "valence_spin_splitting_meV": 0, "valence_spin_splitting_coefficient_α_eV_Å": 0, "conduction_spin_splitting_meV": 0, "conduction_spin_splitting_coefficient_α_eV_Å": 0}, "structure": {"cell": {"a": 6.009, "b": 10.416, "c": 5.995, "beta": 109.49}, "sites": [["Ca", "2a", 0, 0, 0], ["Ca", "4g", 0, 0.3374, 0], ["Ce", "4h", 0, 0.167, 0.5], ["Hf", "2d", 0, 0.5, 0.5], ["N", "4i", 0.2556, 0, 0.717], ["N", "8j", 0.2309, 0.3419, 0.7191]], "relaxed_in": "r²SCAN", "starting_structure": "a calculated one from the Alexandria database"}, "ground_state": {"method": "r²SCAN", "program": "dft", "energy_above_hull_meV_per_atom": 16, "magnetic_order": "none"}, "notes_on_the_results": {"notes": ["Without the coupling, neither edge is a threefold level that lies clear of the other bands, so no split-off energy is given."]}, "run_times": {"this_property": ["r²SCAN+SOC single point with band energies (12 atoms, 60 k-points, with a search for the band edges over many further k-points): 26 s on 16 vCPUs (Intel Xeon)."]}}